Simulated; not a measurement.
{"formula": "CuHg2GaSe4", "space_group": "I-4", "property": "band gap", "method": {"name": "HSE06, without phonons or spin–orbit coupling, but for the values that name the coupling", "program": "dft", "known_error": "In our tests on 80 compounds of Cu or Ag, HSE06 missed the measured gap by 0.35 eV on average, and was usually too narrow."}, "notes": ["The change that spin–orbit coupling makes to the gap is from HSE06 made self-consistent with it.", "The remaining notes are on the crystal's structure and ground state.", "r²SCAN+rVV10 puts Cu's and Ag's filled d levels too high, so such a compound's gap is typically 0.6 to 1.1 eV too narrow, and can close."], "caution": "Some of these results are doubtful; see the notes after them.", "structure": {"cell": {"a": 5.9, "c": 11.474}, "sites": [["Cu", "2a", 0, 0, 0], ["Hg", "2b", 0, 0, 0.5], ["Hg", "2c", 0, 0.5, 0.25], ["Ga", "2d", 0, 0.5, 0.75], ["Se", "8g", 0.2115, 0.2487, 0.8768]], "relaxed_in": "r²SCAN+rVV10", "starting_structure": "a calculated one from the Alexandria database"}, "values": {"band_gap_eV": 0.49, "gap_type": "direct", "valence_top_at": "Γ", "conduction_bottom_at": "Γ", "least_direct_gap_eV": 0.49, "band_gap_with_spin_orbit_eV": 0.39, "least_direct_gap_with_spin_orbit_eV": 0.39}, "ground_state": {"method": "r²SCAN+rVV10", "program": "dft", "energy_above_hull_meV_per_atom": 10, "band_gap_eV": 0.0, "band_gap_with_spin_orbit_eV": 0.0, "magnetic_order": "none"}, "notes_on_the_results": {"notes": ["In so narrow a gap the coupling may have inverted the bands, which this calculation doesn't check."]}, "run_times": {"this_property": ["HSE06 single point with band energies, 2 runs (8 atoms, 75 k-points): 32 s (bands at 1 k-point) and 38 s (bands at 3 k-points) on 16 vCPUs (AMD EPYC).", "HSE06 single point (8 atoms, 75 k-points): 44 s on 16 vCPUs (AMD EPYC).", "HSE06+SOC single point (8 atoms, 75 k-points): 2.2 min on 16 vCPUs (AMD EPYC).", "HSE06+SOC single point with band energies, 2 runs (8 atoms, 75 k-points, bands at 3 k-points): 3.0 to 3.1 min each on 32 vCPUs (AMD EPYC).", "Together these used 4.4 vCPU-hours."]}}